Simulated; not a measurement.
{"series": "cyclo[CH2CHCHCHCH2CHCHCH]*, on the clean faces of conductors", "what_changes": "the face", "about": "These values are gathered from the members' own records, and the series may have further members that aren't given here. A pair of members is compared in the methods that have both. The methods disagree on it if two put it in opposite orders, each by more than any stated margin, and it's otherwise too close to tell if one is within that margin. Signs are counted likewise. A percentage is null where the mean size is within the margin. Agreement between methods doesn't show that they're right.", "quantities": [{"quantity": "the energy of 8 CH4(g) → cyclo[CH2CHCHCHCH2CHCHCH]* + 11 H2(g), in eV", "methods_and_checks": ["Plane-wave PAW DFT. rev-vdW-DF2 made the structures and vibrations, from starts that learned potentials proposed, and r²SCAN+rVV10, optB88-vdW and RPBE are single points on those structures. optB88-vdW is close kin to rev-vdW-DF2, so their agreement shows little, and RPBE has no dispersion, so it binds large fragments too weakly. A star marks what is adsorbed. Each fragment is alone in its cell on a clean face, where a film that grows is crowded and rough. Energies are electronic, with no zero-point energy unless they say so. Against 9 binding energies of H, O and small molecules on Ru, Rh and Ir, derived from measurements, the mean absolute error was 0.33 eV (29% of the mean size) in rev-vdW-DF2, 0.49 (43%) in r²SCAN+rVV10, 0.33 (29%) in optB88-vdW and 0.29 (25%) in RPBE. In rev-vdW-DF2, all of them were too strong. RPBE's error is mostly that of NH₃ and two alkanes, which it binds too weakly or not at all. In rev-vdW-DF2, 7 differences between them of over 0.2 eV (0.61 on average) were 25% off, and 100% had the right sign. So rev-vdW-DF2 missed our pass mark (0.2 eV and 25%, with differences under 50% off and 85% right in sign). Trends between faces are barely tested. No measured case had a halogen, a precursor or a large ligand, or was on Mo or a compound."], "members": [{"member": "PtSi(011)", "rev-vdW-DF2": 6.82, "r²SCAN+rVV10": 7.52, "optB88-vdW": 6.73, "RPBE": 9.33}, {"member": "Rh(111)", "rev-vdW-DF2": 6.11, "r²SCAN+rVV10": 6.71, "optB88-vdW": 6.2, "RPBE": 9.39}, {"member": "θ-CuAl₂(001)", "rev-vdW-DF2": 7.5, "r²SCAN+rVV10": 8.57, "optB88-vdW": 7.36, "RPBE": 9.77}], "agreement": {"margin": 0.05, "all methods but RPBE": {"on_each_member's_sign": {"agree": 3, "disagree": 0}, "on_each_pair's_order": {"agree": 3, "disagree": 0}}, "all methods": {"on_each_member's_sign": {"agree": 3, "disagree": 0}, "on_each_pair's_order": {"agree": 2, "disagree": 1}}, "r²SCAN+rVV10 against rev-vdW-DF2": {"on_each_member's_sign": {"agree": 3, "disagree": 0}, "on_each_pair's_order": {"agree": 3, "disagree": 0}, "mean_difference": 0.79, "mean_absolute_difference_as_percent_of_the_mean_size": 11.6, "mean_absolute_difference_in_changes_between_members_as_percent_of_their_mean_size": 33.8}, "optB88-vdW against rev-vdW-DF2": {"on_each_member's_sign": {"agree": 3, "disagree": 0}, "on_each_pair's_order": {"agree": 3, "disagree": 0}, "mean_difference": -0.0467, "mean_absolute_difference_as_percent_of_the_mean_size": 1.6, "mean_absolute_difference_in_changes_between_members_as_percent_of_their_mean_size": 16.5}, "RPBE against rev-vdW-DF2": {"on_each_member's_sign": {"agree": 3, "disagree": 0}, "on_each_pair's_order": {"agree": 2, "disagree": 1}, "mean_difference": 2.69, "mean_absolute_difference_as_percent_of_the_mean_size": 39.5, "mean_absolute_difference_in_changes_between_members_as_percent_of_their_mean_size": 72.7}}}]}